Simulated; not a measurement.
{"formula": "FeNi2", "space_group": "I4_1/amd", "property": "magnetocrystalline anisotropy and orbital moments", "method": {"name": "r²SCAN with spin–orbit coupling, in the projected form, by second variation, summed by tetrahedra, without the spins' canting", "program": "dft", "known_error": "On 20 ferromagnetic metals in our tests, given their measured structures and orders, it had the measured easy direction for 16 and the anisotropy constant within a factor of two for 10, but another order can reverse its sign. r²SCAN has no unique form for spins that can tilt. On 60 random magnets with small cells, in the DFT code but with smearing, older PAW data and coarser k-meshes, the spin–orbit part in its multicollinear form, which we trust less, differed from the projected form's by a median of 21%, and had the other sign for 6."}, "notes": ["The anisotropy is for 0 K, and includes the dipolar energy. We haven't tested the orbital moments against measurements.", "An element's sites are numbered as they come in the structure.", "The remaining notes are on the crystal's structure and ground state.", "r²SCAN puts the magnetic metals Cr, Fe and Co too low in energy beside many of their compounds, so one that has been made can seem unstable, most of all where that element is among its competing phases.", "r²SCAN can give a metal moments that are too large, or that the real one lacks, and can choose the wrong order."], "structure": {"origin_choice": 2, "cell": {"a": 3.523, "c": 21.236}, "sites": [["Fe", "8e", 0, 0.25, 0.2932], ["Ni", "8e", 0, 0.25, 0.125], ["Ni", "8e", 0, 0.25, 0.7921]], "relaxed_in": "r²SCAN", "starting_structure": "a calculated one from the Alexandria database"}, "values": {"anisotropy_constant_MJ_per_m3": -0.24, "anisotropy_energy_meV_per_magnetic_atom": -0.017, "easy_plane_at_right_angles_to": "c", "direction_is_clear_of_the_k_point_error": true, "field_that_turns_it_out_of_the_plane_T": 0.38, "spin_magnetisation_T": 1.58, "orbital_moments_μB": {"spins along c": {"Fe": 0.052, "Ni1": 0.046, "Ni2": 0.046}, "spins along a": {"Fe": 0.053, "Ni1": 0.045, "Ni2": 0.046}}}, "measured": ["Measured on FeNi2 (alloy, Fm-3m): saturation moment per atom 1.444 μB (2 K, SQUID)."], "ground_state": {"method": "r²SCAN", "program": "dft", "energy_above_hull_meV_per_atom": 15, "magnetic_order": "ferromagnetic"}, "notes_on_the_results": {"notes": ["Spin–orbit coupling is added to the collinear state by second variation. In r²SCAN the spin moments within atomic spheres are Fe 3.08, Ni1 0.82, Ni2 0.81 μB. The magnetic atoms are taken to be those of Fe, Ni1 and Ni2.", "The spins lie in the plane at right angles to c. Along c they cost 0.0165 meV per magnetic atom more, so K = −0.241 MJ/m³, to within about 0.034 from the k-points and how they are summed.", "In meV per magnetic atom, the energy along a less that along c is made of −0.0218 from spin–orbit coupling in second variation with smearing, +0.0037 from removing the smearing and +0.0016 from the dipolar fields between the atoms (without a sample's shape). Half the change in each element's spin–orbit energy is Fe −0.0220, Ni +0.0003. That splits what two elements cause together equally between them, and would add up to the first part if second order were exact.", "Orbital moments are means over a site's atoms, projected on orthogonalised (Löwdin) atomic orbitals, in second variation, and positive where parallel to the atom's spin.", "As a magnet it has no easy axis, and so no magnetic hardness.", "The dipolar part is summed over the spin density of the run without spin–orbit coupling. It leaves out each atom's field on itself, taking an atom to be all the points that lie nearest to it. With touching spheres as the atoms, it would be +0.0015 meV per magnetic atom, in place of +0.0016.", "In its projected form, r²SCAN sees the spin density only along the direction that is being tested, so a tilt of the spins away from that direction has no exchange field. Symmetry lets the spins cant when they lie along some of these directions. The projected form leaves out the energy of that canting, which can exceed the whole anisotropy, and reverse its sign.", "The finest k-mesh has 2,304 points. The directions' energies are summed on it by tetrahedra, which have no smearing but converge more slowly with the k-mesh. The density, the spin and orbital moments and the elements' shares have a Gaussian smearing of 0.1 eV. The PAW data and the cutoff, of 561 eV, are the defaults of the DFT code."]}, "run_times": {"this_property": ["r²SCAN single point (12 atoms, 288 k-points, spin-polarised): 29 s on 4 vCPUs (Intel Xeon).", "NumPy and SciPy, dipolar sum over the spin density: 8 s on 4 vCPUs (Intel Xeon).", "r²SCAN single point with force-theorem magnetic anisotropy, continued from the converged state (12 atoms, 288 k-points, 2,304-point k-mesh for the non-self-consistent bands, spin-polarised): 5.7 min on 4 vCPUs (Intel Xeon).", "Together these used 25 vCPU-minutes."]}}